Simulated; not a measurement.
{"formula": "GdAlO3", "space_group": "Pnma", "property": "the electronic and static permittivities, Born charges and optical vibrations at Γ", "method": {"name": "the dielectric response, starting from the crystal as relaxed in r²SCANh", "program": "our DFT code", "run_in": "PBEsol", "as_run": ["Perturbation theory here doesn't take r²SCANh with spin, so the crystal was relaxed again in PBEsol. Its cell is then the same size, and its gap on the k-mesh is 3.49 eV."], "in_general": "Perturbation theory gives the electronic permittivity and Born charges, without dispersion corrections. Where it can't take the ground state's functional, the crystal is relaxed in another. Harmonic vibrations give the ions' part. Against measurements, r²SCAN's electronic permittivity was typically 5% off (HSE06's 2%), at worst 31% high or 66% low, and the top frequency 3%. Across 120 crystals, r²SCAN's static permittivity was typically 4% off below 20, and 21% above. Our DFT code gives the electrons' response and force constants. A repeat uses VASP. Our own scripts take slopes where VASP gives only forces or Berry phases, impose symmetry and sum rules, find the modes, and apply Gonze and Lee's formulas.", "caveats": ["In our tests on other crystals, without a U, PBEsol's electronic permittivity was typically 10% above measurement, and more at narrow gaps."]}, "notes": ["Our DFT code calculated the response to a field and the vibrations at Γ by perturbation theory in PBEsol, for the relaxed crystal, in its magnetic order."], "values": {"electronic_permittivity": 4.57, "static_permittivity": 19.9, "refractive_index": 2.138, "birefringence": 0.034, "lowest_optical_vibration_at_Γ_in_cm⁻¹": 95, "highest_vibration_at_Γ_without_the_longitudinal_shift_in_cm⁻¹": 723, "highest_vibration_at_Γ_with_the_longitudinal_shift_in_cm⁻¹": 725}, "structure": {"cell": {"a": 5.298, "b": 7.429, "c": 5.236}, "sites": [["Gd", "4c", 0.0398, 0.25, 0.4911], ["Al", "4a", 0, 0, 0], ["O", "4c", 0.4849, 0.25, 0.5739], ["O", "8d", 0.2147, 0.5393, 0.7151]], "relaxed_in": "r²SCANh", "starting_structure": "a measured one from the Crystallography Open Database"}, "notes_on_the_results": {"notes": ["Perturbation theory here doesn't take r²SCANh with spin, so the crystal was relaxed again in PBEsol. Its cell is then the same size, and its gap on the k-mesh is 3.49 eV. In our tests on other crystals, without a U, PBEsol's electronic permittivity was typically 10% above measurement, and more at narrow gaps.", "Electronic permittivity ε∞, with the ions held: 4.57 along a, 4.50 along b and 4.64 along c, with a mean of 4.57. Well below the gap and above the vibrations, the mean gives a refractive index of 2.138, and the birefringence is 0.034.", "Born charges in e, as means over directions: Gd +4.11, Al +2.98, O1 −2.37 (principal values −2.67, −2.34 and −2.10), O2 −2.36.", "Static permittivity, with the ions free and the cell held: 20.1 along a, 19.1 along b and 20.5 along c, with a mean of 19.9. Of the 15.3 that the ions add to the mean, 3.39 comes from the vibration at 202 cm⁻¹ (kinetic energy 51% O, 31% Gd and 18% Al), 3.23 from that at 198 cm⁻¹ (54% O, 30% Gd and 16% Al) and 3.14 from that at 204 cm⁻¹ (48% O, 33% Gd and 18% Al). The lowest vibration that adds 0.1 or more is at 127 cm⁻¹ (90% Gd), and adds 0.26. The polar vibrations' mean frequency, weighted by what each adds and taken over inverse squares, is 231 cm⁻¹.", "Optical vibrations at Γ, without the longitudinal shift, run from 95 to 723 cm⁻¹, and number 57. The lowest one's kinetic energy is 95% Gd, and the highest one's 100% O. With the field that a long polar wave brings, the highest frequency in any direction is 725 cm⁻¹, and that vibration's kinetic energy is 65% O and 34% Al."]}, "run_times": {"this_calculation": ["Our DFT code, PBEsol single point, 2 runs (20 atoms, spin-polarised): 41 s (54 k-points) and 1.8 min (200 k-points) on 4 vCPUs (Intel Xeon).", "Our DFT code, PBEsol relaxation (20 atoms, 54 k-points, spin-polarised, 7 steps): 47 s on 16 vCPUs (Intel Xeon).", "Our DFT code, PBEsol single point with band energies, 3 runs (20 atoms, 200 k-points, spin-polarised): from 16 s (bands at 8 k-points) to 45 s (bands at 21 k-points) on 16 vCPUs, summing to 97 s.", "Our DFT code, PBEsol DFPT Γ-point phonons, permittivity and Born charges with their ground state (20 atoms, 54 k-points, 96-point k-mesh for the field's response in a reduced basis, spin-polarised): 4.0 min on 16 vCPUs (AMD EPYC).", "Together these used 1.9 vCPU-hours."]}}